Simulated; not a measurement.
{"formula": "Ti2Te3S", "space_group": "Pm", "property": "one free layer's structure and bands, and the energy to peel it off the crystal", "method": {"name": "r²SCAN+rVV10", "program": "dft", "known_error": "In our tests its exfoliation energies lay within the wide scatter of measurements for three crystals and 35% under the one measurement for a fourth, and of gapless layers only graphene has been compared, whose work function it put 0.3 eV too low."}, "notes": ["The layer is polar, so its work functions are for its lower face and then its upper one, by the heights in its structure.", "The layer's values leave out spin–orbit coupling.", "The shortest contact between the crystal's layers is Te–Te.", "The layer was relaxed with about 14 Å of vacuum between its images, keeping its symmetry, and wasn't tested for distortions or unstable vibrations. Its cell is converged to about 0.3% by its stress, with any steps made between relaxations in fixed cells.", "The space group and the ground state are the bulk crystal's, as are the sizes of the errors in the later notes, though their warnings about the method hold for the layer too."], "structure": {"free_layer": {"layer_group_in_its_standard_setting": "pm11", "cell": {"a": 3.661, "b": 6.359, "gamma": 90.0}, "columns": ["element", "x", "y", "height_Å"], "atoms": [["Ti", 0.0, 0.0787, -0.073], ["Ti", 0.5, 0.6016, -0.061], ["Te", 0.0, 0.4214, -1.773], ["Te", 0.5, 0.2602, 1.705], ["Te", 0.0, 0.754, 1.773], ["S", 0.5, 0.9255, -1.284]], "relaxed_in": "r²SCAN+rVV10"}, "bulk_crystal": {"cell": {"a": 6.378, "b": 3.674, "c": 6.604, "beta": 90.86}, "sites": [["Ti", "1a", 0, 0, 0], ["Ti", "1b", 0.4729, 0.5, 0.9917], ["Te", "1a", 0.3144, 0, 0.7156], ["Te", "1a", 0.657, 0, 0.2477], ["Te", "1b", 0.8146, 0.5, 0.7321], ["S", "1b", 0.1555, 0.5, 0.1845]], "relaxed_in": "r²SCAN+rVV10", "starting_structure": "a calculated one from the Open Quantum Materials Database"}}, "values": {"exfoliation_energy_meV_per_Å2": 19.7, "exfoliation_energy_meV_per_atom": 77, "layer_band_gap_eV": 0.0, "layer_states_at_fermi_level_per_eV_per_atom": 0.34, "layer_work_function_eV": [5.03, 4.97], "layer_step_in_vacuum_level_eV": 0.07, "layer_magnetic_order": "none", "layer_thickness_between_outermost_nuclei_Å": 3.55, "layer_strain_when_freed_percent": -0.3, "layer_spacing_in_the_crystal_Å": 6.6, "shortest_contact_between_layers_Å": 3.81}, "ground_state": {"method": "r²SCAN+rVV10", "program": "dft", "energy_above_hull_meV_per_atom": 18, "magnetic_order": "none"}, "run_times": {"this_property": ["r²SCAN+rVV10 single point, 11 runs (6 atoms): from 16 s (135 k-points, spin-polarised, cell with vacuum) to 31 s (1,350 k-points) on 16 vCPUs (AMD EPYC), summing to 4.2 min.", "r²SCAN+rVV10 single point, 2 runs (6 atoms, 135 k-points, cell with vacuum): 20 to 23 s each on 4 vCPUs (AMD EPYC).", "r²SCAN+rVV10 relaxation in a fixed cell, 4 runs (6 atoms, 135 k-points, cell with vacuum): from 11 s (6 steps) to 17 s (5 steps) on 16 vCPUs (AMD EPYC), summing to 54 s.", "r²SCAN+rVV10 single point with band energies (6 atoms, 135 k-points, bands at 176 k-points, cell with vacuum): 15 s on 16 vCPUs (AMD EPYC).", "Together these used 88 vCPU-minutes."]}}